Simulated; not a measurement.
{"material": "Al(111) on NaF(001) (rock salt structure)", "family": "metal films on oxides and halides", "design": {"metal": "Al(111)", "substrate": "NaF(001)"}, "interface": "Al(111) on NaF(001) (rock salt structure)", "metal_structure": "fcc", "model": "A clean film on a clean face, at 0 K. It is strained to a common cell with at least six of its atoms to a layer, and never to a smaller one or a multiple of that, even where the two lattices match, so it usually meets the face at many different sites. The work of adhesion is the work to part them, or twice the metal's surface energy if that is less. The contact angle follows from it by the Young–Dupré equation.", "method": "r²SCAN+rVV10 with PAW at 450 eV, in the DFT code. The learned potential PET-MAD searched for the face's reconstruction and the film's placing, and DFT relaxed the lowest that it found, with the ceramic's lower half held and the film's outer layers rigid. There is no dipole correction. Each material's crystal and surface energy, and an insulator's band edges, were calculated once beforehand, and aren't among this design's timed runs.", "check_against_measurements": {"summary": "The work of adhesion was compared with published wetting, mostly read at second hand (Harding 1970, Ogino 1973, Li 1992, Gladkikh 2015, and others). Nearly all is of liquid drops, whose works were divided by 0.78, the median ratio of the liquids' measured tensions to the calculated surface energies. On 46 pairs, changes were 0.73 J/m² off, against 0.84 for predicting none, but changes of substrate alone were no better than predicting none, and Fe, Co and Ni on silica came out about 1 J/m² too low. So the least change is supported only for a change of metal. A single contact angle, fitted to all pairs, does better, at 0.60. Pairs that reacted in the laboratory were left out, though some are allowed here, such as Ti on MgO. The angle was not scored, and the height and the barrier are unchecked. Three pairs that were found later, on Y₂O₃ and BaTiO₃, were missed by 0.4 to 0.6 J/m², and leave those figures nearly as they are. Only 16 of the listed crystals were compared, so the rest are unchecked, as are films of Sb, Bi and compounds.", "properties": {"work of adhesion": {"bar": "missed, with an error in a change of 0.73 J/m² where at most 0.45 was allowed, and 73% of signs right where 80% were needed", "least_change_taken_as_resolved": "0.8 J/m²"}}, "failed": {"a work of adhesion's change between two substrates": "an error in a change of 0.68 J/m², against a bar of 0.45 and 0.60 for predicting no change"}}, "work_of_adhesion_J_per_m2": 0.29, "work_to_part_J_per_m2": 0.29, "work_to_part_before_sides_relax_J_per_m2": 0.75, "work_to_part_by_PET_MAD_J_per_m2": 0.32, "given_back_as_sides_relax_J_per_m2": {"film": 0.14, "ceramic": 0.32}, "contact_angle_degrees": 136, "metal_surface_energy_J_per_m2": 1.03, "ceramic_surface_energy_mean_of_both_faces_J_per_m2": 0.44, "first_layer_above_highest_ceramic_atom_angstrom": 2.39, "first_layer_to_nearest_ceramic_atom": {"Al–F": {"least_angstrom": 1.92, "mean_angstrom": 3.35, "film_atoms": 15, "film_atoms_near_the_least": 3, "near_means_within_angstrom": 0.35}, "Al–Na": {"least_angstrom": 3.23, "mean_angstrom": 3.37, "film_atoms": 15, "film_atoms_near_the_least": 14, "near_means_within_angstrom": 0.35}}, "in_the_top_angstrom_of_a_cell_of_the_bare_face": "1 F and 1 Na", "area_angstrom2": 104.5, "film_principal_strains": [0.0247, -0.0139], "angle_as_laid_between_film_shortest_in_plane_bond_and_face_shortest_repeat_degrees": 4.4, "k_mesh": [3, 3, 1], "electron_barrier_with_HSE06_edges_eV": 2.58, "ceramic_HSE06_gap_on_its_mesh_eV": 8.73, "barrier_range_over_the_middle_atoms_eV": 0.69, "barrier_definition": "The bulk's HSE06 conduction edge, lined up on the electrostatic potential at the slab's middle atoms, less the slab's r²SCAN+rVV10 Fermi level. The range is the span of those atoms' line-ups. That span is between single sites of a thin, relaxed slab, and isn't the mean's error. In 173 test designs the innermost atoms alone moved the mean by at most about 0.25 eV.", "bulk_HSE06_and_r2SCAN_edges_seconds_on_16_CPUs": 4, "structure_relaxed_by_PET_MAD": {"cell_angstrom": [[3.232, 9.696, 0.0], [-9.696, 3.232, 0.0], [0.0, 0.0, 28.121]], "elements": ["F", "F", "F", "F", "F", "F", "F", "F", "F", "F", "Na", "Na", "Na", "Na", "Na", "Na", "Na", "Na", "Na", "Na", "F", "F", "F", "F", "F", "F", "F", "F", "F", "F", "Na", "Na", "Na", "Na", "Na", "Na", "Na", "Na", "Na", "Na", "F", "F", "F", "F", "F", "F", "F", "F", "F", "F", "Na", "Na", "Na", "Na", "Na", "Na", "Na", "Na", "Na", "Na", "F", "F", "F", "F", "F", "F", "F", "F", "F", "F", "Na", "Na", "Na", "Na", "Na", "Na", "Na", "Na", "Na", "Na", "Al", "Al", "Al", "Al", "Al", "Al", "Al", "Al", "Al", "Al", "Al", "Al", "Al", "Al", "Al", "Al", "Al", "Al", "Al", "Al", "Al", "Al", "Al", "Al", "Al", "Al", "Al", "Al", "Al", "Al", "Al", "Al", "Al", "Al", "Al", "Al", "Al", "Al", "Al", "Al", "Al", "Al", "Al", "Al", "Al", "Al", "Al", "Al", "Al", "Al", "Al", "Al", "Al", "Al", "Al", "Al", "Al", "Al", "Al", "Al"], "positions_angstrom": [[-4.846, 4.845, 5.5], [-4.846, 8.077, 5.5], [-4.846, 11.308, 5.5], [-1.614, 4.845, 5.5], [-1.614, 8.077, 5.5], [-1.614, 11.308, 5.5], [-8.078, 4.845, 5.5], [-8.078, 8.077, 5.5], [1.618, 8.077, 5.5], [-1.614, 1.613, 5.5], [-6.463, 3.228, 5.533], [-6.463, 6.46, 5.533], [-6.463, 9.692, 5.533], [-3.231, 3.228, 5.533], [-3.231, 6.46, 5.533], [-3.231, 9.692, 5.533], [-6.463, 12.924, 5.533], [0.001, 3.228, 5.533], [0.001, 6.46, 5.533], [0.001, 9.692, 5.533], [-6.464, 3.232, 7.819], [-6.464, 6.464, 7.819], [-6.464, 9.696, 7.819], [-3.232, 3.232, 7.819], [-3.232, 6.464, 7.819], [-3.232, 9.696, 7.819], [0.0, 0.0, 7.819], [-0.0, 3.232, 7.819], [-0.0, 6.464, 7.819], [-0.0, 9.696, 7.819], [-4.848, 4.848, 7.819], [-4.848, 8.08, 7.819], [-4.848, 11.312, 7.819], [-1.616, 4.848, 7.819], [-1.616, 8.08, 7.819], [-4.848, 1.616, 7.819], [-8.08, 4.848, 7.819], [1.616, 4.848, 7.819], [1.616, 8.08, 7.819], [-1.616, 1.616, 7.819], [-4.881, 4.891, 10.171], [-4.911, 8.088, 10.242], [-4.898, 11.312, 10.236], [-1.6, 4.837, 10.121], [-1.608, 8.08, 10.118], [-4.851, 1.627, 10.12], [-8.075, 4.847, 10.231], [1.679, 4.843, 10.239], [1.693, 8.069, 10.249], [-1.571, 1.572, 10.176], [-6.44, 3.232, 10.108], [-6.464, 6.451, 10.036], [-6.459, 9.694, 10.044], [-3.227, 3.232, 10.1], [-3.216, 6.459, 10.108], [-3.207, 9.69, 10.097], [0.01, 0.01, 10.032], [-0.015, 3.232, 10.112], [-0.014, 6.467, 10.1], [-0.005, 9.702, 10.11], [-6.459, 3.308, 12.372], [-6.52, 6.626, 13.16], [-6.432, 9.684, 13.106], [-3.224, 3.235, 12.357], [-3.242, 6.442, 12.367], [-3.186, 9.696, 12.353], [0.106, -0.173, 13.152], [0.018, 3.157, 12.375], [-0.019, 6.463, 12.353], [0.033, 9.721, 12.369], [-4.76, 4.774, 12.495], [-4.68, 8.076, 12.521], [-4.642, 11.307, 12.496], [-1.636, 4.852, 12.441], [-1.604, 8.081, 12.445], [-4.809, 1.616, 12.441], [-8.07, 4.847, 12.543], [1.44, 4.848, 12.507], [1.465, 8.084, 12.529], [-1.687, 1.695, 12.502], [-8.581, 14.015, 15.788], [-8.714, 11.199, 15.764], [-5.642, 18.068, 15.743], [-5.976, 15.303, 15.739], [-10.968, 15.452, 15.754], [-11.221, 12.673, 15.733], [-11.338, 9.904, 15.739], [-8.346, 16.828, 15.772], [-13.345, 16.975, 15.723], [-13.696, 14.214, 15.738], [-13.854, 11.39, 15.762], [-10.742, 18.271, 15.775], [-6.3, 12.614, 15.021], [-16.133, 12.92, 14.995], [-13.047, 19.679, 15.032], [-7.632, 15.348, 18.043], [-7.828, 12.546, 18.018], [-8.038, 9.742, 18.003], [-5.022, 16.635, 18.014], [-10.017, 16.838, 18.048], [-10.246, 14.036, 18.044], [-10.447, 11.247, 18.038], [-7.41, 18.148, 18.044], [-12.394, 18.369, 18.017], [-12.614, 15.553, 18.023], [-12.835, 12.758, 18.019], [-9.799, 19.648, 18.026], [-14.974, 17.051, 17.999], [-15.214, 14.258, 18.013], [-15.428, 11.456, 18.008], [-6.696, 16.682, 20.318], [-6.911, 13.881, 20.318], [-7.126, 11.08, 20.318], [-7.342, 8.279, 20.318], [-9.066, 18.19, 20.318], [-9.281, 15.389, 20.318], [-9.497, 12.588, 20.318], [-9.712, 9.787, 20.318], [-11.436, 19.699, 20.318], [-11.651, 16.898, 20.318], [-11.867, 14.097, 20.318], [-12.082, 11.296, 20.318], [-14.021, 18.406, 20.318], [-14.237, 15.605, 20.318], [-14.452, 12.804, 20.318], [-8.563, 13.953, 22.621], [-8.778, 11.152, 22.621], [-5.762, 18.047, 22.621], [-5.977, 15.246, 22.621], [-10.933, 15.461, 22.621], [-11.148, 12.66, 22.621], [-11.364, 9.859, 22.621], [-8.347, 16.754, 22.621], [-13.303, 16.969, 22.621], [-13.518, 14.168, 22.621], [-13.734, 11.367, 22.621], [-10.718, 18.262, 22.621], [-6.193, 12.445, 22.621], [-16.104, 12.876, 22.621], [-13.088, 19.77, 22.621]]}, "structure_relaxed_by_DFT": {"cell_angstrom": [[3.232, 9.696, 0.0], [-9.696, 3.232, 0.0], [0.0, 0.0, 28.121]], "elements": ["F", "F", "F", "F", "F", "F", "F", "F", "F", "F", "Na", "Na", "Na", "Na", "Na", "Na", "Na", "Na", "Na", "Na", "F", "F", "F", "F", "F", "F", "F", "F", "F", "F", "Na", "Na", "Na", "Na", "Na", "Na", "Na", "Na", "Na", "Na", "F", "F", "F", "F", "F", "F", "F", "F", "F", "F", "Na", "Na", "Na", "Na", "Na", "Na", "Na", "Na", "Na", "Na", "F", "F", "F", "F", "F", "F", "F", "F", "F", "F", "Na", "Na", "Na", "Na", "Na", "Na", "Na", "Na", "Na", "Na", "Al", "Al", "Al", "Al", "Al", "Al", "Al", "Al", "Al", "Al", "Al", "Al", "Al", "Al", "Al", "Al", "Al", "Al", "Al", "Al", "Al", "Al", "Al", "Al", "Al", "Al", "Al", "Al", "Al", "Al", "Al", "Al", "Al", "Al", "Al", "Al", "Al", "Al", "Al", "Al", "Al", "Al", "Al", "Al", "Al", "Al", "Al", "Al", "Al", "Al", "Al", "Al", "Al", "Al", "Al", "Al", "Al", "Al", "Al", "Al"], "positions_angstrom": [[-4.846, 4.845, 5.5], [-4.846, 8.077, 5.5], [-4.846, 11.308, 5.5], [-1.614, 4.845, 5.5], [-1.614, 8.077, 5.5], [-1.614, 11.308, 5.5], [-8.078, 4.845, 5.5], [-8.078, 8.077, 5.5], [1.618, 8.077, 5.5], [-1.614, 1.613, 5.5], [-6.463, 3.228, 5.533], [-6.463, 6.46, 5.533], [-6.463, 9.692, 5.533], [-3.231, 3.228, 5.533], [-3.231, 6.46, 5.533], [-3.231, 9.692, 5.533], [-6.463, 12.924, 5.533], [0.001, 3.228, 5.533], [0.001, 6.46, 5.533], [0.001, 9.692, 5.533], [-6.464, 3.232, 7.819], [-6.464, 6.464, 7.819], [-6.464, 9.696, 7.819], [-3.232, 3.232, 7.819], [-3.232, 6.464, 7.819], [-3.232, 9.696, 7.819], [0.0, 0.0, 7.819], [0.0, 3.232, 7.819], [0.0, 6.464, 7.819], [0.0, 9.696, 7.819], [-4.848, 4.848, 7.819], [-4.848, 8.08, 7.819], [-4.848, 11.312, 7.819], [-1.616, 4.848, 7.819], [-1.616, 8.08, 7.819], [-4.848, 1.616, 7.819], [-8.08, 4.848, 7.819], [1.616, 4.848, 7.819], [1.616, 8.08, 7.819], [-1.616, 1.616, 7.819], [-4.878, 4.887, 10.129], [-4.913, 8.082, 10.207], [-4.899, 11.311, 10.209], [-1.597, 4.838, 10.079], [-1.606, 8.077, 10.073], [-4.849, 1.621, 10.079], [-8.073, 4.843, 10.196], [1.683, 4.84, 10.21], [1.699, 8.072, 10.214], [-1.571, 1.573, 10.131], [-6.438, 3.226, 10.118], [-6.465, 6.444, 10.068], [-6.457, 9.692, 10.083], [-3.225, 3.23, 10.101], [-3.214, 6.456, 10.11], [-3.207, 9.686, 10.1], [0.014, 0.012, 10.065], [-0.01, 3.231, 10.121], [-0.006, 6.466, 10.105], [-0.001, 9.698, 10.115], [-6.453, 3.3, 12.301], [-6.522, 6.623, 13.192], [-6.423, 9.667, 13.134], [-3.219, 3.23, 12.277], [-3.239, 6.439, 12.289], [-3.184, 9.685, 12.271], [0.129, -0.221, 13.218], [0.022, 3.147, 12.306], [-0.004, 6.46, 12.279], [0.045, 9.71, 12.297], [-4.76, 4.776, 12.522], [-4.69, 8.07, 12.55], [-4.643, 11.294, 12.536], [-1.626, 4.848, 12.452], [-1.598, 8.073, 12.451], [-4.808, 1.608, 12.452], [-8.067, 4.833, 12.601], [1.454, 4.84, 12.547], [1.499, 8.074, 12.568], [-1.683, 1.685, 12.532], [-8.577, 13.976, 15.775], [-8.744, 11.167, 15.745], [-5.711, 18.054, 15.716], [-5.993, 15.276, 15.719], [-10.934, 15.484, 15.743], [-11.157, 12.684, 15.734], [-11.354, 9.883, 15.734], [-8.356, 16.782, 15.754], [-13.329, 16.984, 15.703], [-13.56, 14.196, 15.693], [-13.757, 11.378, 15.716], [-10.714, 18.276, 15.751], [-6.247, 12.528, 15.132], [-16.111, 12.885, 15.068], [-13.056, 19.711, 15.106], [-7.637, 15.33, 18.029], [-7.826, 12.524, 18.005], [-8.045, 9.722, 17.989], [-5.026, 16.618, 17.991], [-10.022, 16.843, 18.034], [-10.24, 14.038, 18.035], [-10.447, 11.238, 18.029], [-7.423, 18.132, 18.026], [-12.401, 18.375, 17.985], [-12.614, 15.55, 18.006], [-12.836, 12.75, 18.002], [-9.808, 19.647, 18.017], [-14.985, 17.023, 17.979], [-15.221, 14.245, 17.942], [-15.436, 11.456, 17.942], [-6.713, 16.703, 20.273], [-6.928, 13.902, 20.273], [-7.144, 11.1, 20.273], [-7.359, 8.3, 20.273], [-9.083, 18.211, 20.273], [-9.298, 15.41, 20.273], [-9.514, 12.609, 20.273], [-9.729, 9.808, 20.273], [-11.453, 19.719, 20.273], [-11.668, 16.918, 20.273], [-11.884, 14.117, 20.273], [-12.099, 11.316, 20.273], [-14.038, 18.426, 20.273], [-14.254, 15.625, 20.273], [-14.469, 12.824, 20.273], [-8.58, 13.973, 22.576], [-8.796, 11.172, 22.576], [-5.779, 18.067, 22.576], [-5.994, 15.266, 22.576], [-10.95, 15.482, 22.576], [-11.166, 12.681, 22.576], [-11.381, 9.88, 22.576], [-8.364, 16.774, 22.576], [-13.32, 16.99, 22.576], [-13.536, 14.189, 22.576], [-13.751, 11.388, 22.576], [-10.735, 18.283, 22.576], [-6.21, 12.465, 22.576], [-16.121, 12.896, 22.576], [-13.105, 19.791, 22.576]]}, "notes_on_the_results": {"warnings": ["The ceramic's top, from which the height is taken, is at its highest F, and 0.80 Å above the bare face's. Of the atoms in its outer 1 Å, 3 of 10 F have risen by 0.74 to 0.82 Å, 7 of 10 Na have risen by 0.13 to 0.22 Å and 5 of 10 F have sunk by 0.10 to 0.13 Å. The rest have kept their heights within 0.1 Å."]}, "run_times": ["search of a film's placings with PET-MAD (140 atoms): 81 s on 16 vCPUs (AMD EPYC).", "r²SCAN+rVV10 relaxation of a slab, 5 runs (60 to 140 atoms): 34 to 424 s each on 16 vCPUs (AMD EPYC).", "r²SCAN+rVV10 levels of a slab (140 atoms): 58 s on 16 vCPUs (AMD EPYC)."]}